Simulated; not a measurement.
{"formula": "Na4Be2SnSi6O18·2H2O", "space_group": "C2/c", "property": "Bader charges", "method": {"name": "r²SCAN, with Bader's analysis of the density", "program": "our DFT code", "known_error": "In our tests on over 100 crystals, our DFT code's and VASP's mean charges of an element differed by 0.01 e in the median, and by about 0.3 e at most, in perchlorates, where our DFT code's match a calculation with all the electrons."}, "notes": ["Sites are numbered by element in the order of the structure's list, and are given only where an element's atoms differ by 0.05 e or more.", "A Bader charge is not an oxidation state: in a salt it's usually smaller, and in an alloy it also counts how the atoms share the space.", "Our own script averages the atoms' charges, and gives any maximum of the density on a bond between two like atoms of a non-metal or metalloid to those atoms.", "The values leave out spin–orbit coupling.", "The remaining notes are on the crystal's structure and ground state.", "The gap in r²SCAN is typically 20 to 30% too narrow, by our tests."], "values": {"mean_charges_e": {"Na": 0.9, "Be": 1.76, "Sn": 2.69, "H": 0.62, "Si": 3.34, "O": -1.62}, "charges_of_unlike_sites_e": {"O1": -1.69, "O2": -1.69, "O3": -1.71, "O4": -1.7, "O5": -1.7, "O6": -1.7, "O7": -1.29, "O8": -1.55, "O9": -1.55, "O10": -1.57}, "mean_basin_volumes_Å3": {"Na": 8.9, "Be": 1.3, "Sn": 9.6, "H": 1.8, "Si": 2.8, "O": 16.8}}, "structure": {"cell": {"a": 20.633, "b": 7.417, "c": 12.001, "beta": 117.33}, "sites": [["Na", "8f", 0.0535, 0.2328, 0.2002], ["Na", "8f", 0.243, 0.0592, 0.268], ["Be", "4e", 0, 0.5787, 0.25], ["Be", "4e", 0, 0.8936, 0.25], ["Sn", "4c", 0.25, 0.25, 0], ["H", "8f", 0.1847, 0.1389, 0.4168], ["H", "8f", 0.1881, 0.3447, 0.4015], ["Si", "8f", 0.1021, 0.0574, 0.9994], ["Si", "8f", 0.1041, 0.4645, 0.9939], ["Si", "8f", 0.1173, 0.24, 0.6968], ["O", "8f", 0.0398, 0.454, 0.3693], ["O", "8f", 0.0435, 0.0194, 0.3675], ["O", "8f", 0.0552, 0.2633, 0.7408], ["O", "8f", 0.0837, 0.2637, 0.0271], ["O", "8f", 0.1008, 0.0548, 0.6157], ["O", "8f", 0.1196, 0.4149, 0.6177], ["O", "8f", 0.1816, 0.231, 0.3559], ["O", "8f", 0.1819, 0.4553, 0.9909], ["O", "8f", 0.1858, 0.0528, 0.0203], ["O", "8f", 0.2, 0.2193, 0.8083]], "relaxed_in": "r²SCAN", "starting_structure": "a calculated one from the Materials Project"}, "ground_state": {"method": "r²SCAN", "program": "our DFT code", "energy_above_hull_meV_per_atom": 0, "magnetic_order": "none"}, "run_times": {"this_property": ["Our DFT code, r²SCAN single point with Bader charges (74 atoms, 45 k-points): 37 s on 16 vCPUs (AMD EPYC)."]}}